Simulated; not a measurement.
{"property": "migration barrier of a dopant or an impurity", "host": "SiC", "host_structure": "3C", "guest": "F", "defect": "interstitial F", "charge": -1, "unpaired_electrons": 0, "choice_of_charge": "A rough first look in r²SCAN tried the charges +1 and −1. This one was taken as the lowest of those over part of the gap. It needn't be the stable one at a given Fermi level.", "definition": "The highest point of the lowest path that was found on which the guest can travel without end in at least one direction, counted from the defect's lowest form (a form is a relaxed local minimum), at a fixed charge and spin. As for diffusion in equilibrium, the path needn't pass through that form, though a guest that starts there has to get out of it first. The guest may take a host atom's site while that atom stays beside it (within 3.3 Å for the lowest form, unless the path has a lower one, and about 4.7 Å on the way, or 0.3 Å more in the larger cell). It leaves out the energy to form the defect, and any trapping at others.", "method": "Plane-wave PAW DFT in our DFT code, on the host's r²SCAN lattice, with the supercell fixed and all atoms free. Forms were relaxed from many starts and joined by climbing-image elastic bands, in r²SCAN at 420 eV, in 128 sites with one mean-value k-point. The search then went on from its low forms and hops in 250 sites with one mean-value k-point. In all it took 151 relaxations and 96 bands in r²SCAN. r²SCAN's barrier is from single points on the deciding structures, at 520 eV with 2×2×2 k-points. HSE06's adds to each of those the change from r²SCAN to HSE06 in the 128-site cell, where both relaxed the forms and the bands. HSE06 had no search of its own. The barrier has no spin polarisation. Single points at 420 eV, with the searches' k-points, then tested the lowest form and the highest saddle against r²SCAN's triplet and, if that lay under 2.5 eV above, against a start with opposite spins. Warnings about magnetism can come from those. A charged cell has a uniform background, and no correction, which would nearly cancel in a barrier. There is no zero-point, thermal, spin–orbit or added dispersion term.", "known_errors": "Against measured barriers of interstitials, r²SCAN missed 13 in covalent semiconductors, mostly silicon, by 0.11 eV on average (at worst 0.75 too low); 5 of H, Li and He in TiO₂, SnO₂ and In₂O₃ by 0.42 eV on average (at worst 1.15 too low); and 10 loosely measured ones, most in nitrides, by 0.43 eV on average (at worst 1.15 too low). HSE06 did about as well. None was of a halogen or in HfO₂, ZrO₂ or Al₂O₃, and a measured barrier can include trapping or be along a harder direction. The search can miss a lower form or path. A second one, with other random starts and twice the effort, moved 3 of 97 barriers by over 0.1 eV. VASP, on the same structures, came within 0.02 eV of 18 r²SCAN barriers of closed-shell defects in hosts with a gap, on average, and 0.11 at worst.", "doubts": ["Some of these results are doubtful; see the notes after them."], "migration_barrier_eV": {"r2SCAN": 2.77, "HSE06": 3.0}, "r2SCAN_barrier_is_for_travel": "in all three dimensions", "directions": {"about": "These are r²SCAN's as relaxed, and those by extent count from form A. Directions and planes are in the conventional cell, and stand for their equivalents, which together may span more dimensions than one path does. All but the lowest had a lighter search, and so are upper bounds.", "r2SCAN_barriers_by_extent_of_travel_eV": {"in all three dimensions": 2.87}}, "path": {"about": "Structures and energies here are r²SCAN's as relaxed, before the final single points, and energies count from form A. A letter stands for all of a form's copies by symmetry, and a hop may be taken either way. Up to five of the lowest forms are listed, with those on the path. Other atoms than those named may lie well off their sites.", "forms": {"A": {"r2SCAN_energy_eV": 0.0, "is": "F between the sites. Nearest to the guest are 4 Si at 1.89 Å and 6 C at 2.28 Å."}, "B": {"r2SCAN_energy_eV": 2.64, "is": "F 1.0 Å from a site of C. Nearest to the guest are 1 C at 1.51 Å and 1 Si at 1.68 Å."}}, "hops": [{"hop": 1, "between": ["A", "B"], "largest_moves": "F by 1.6 Å", "r2SCAN_energies_along_it_eV": [0.0, 0.77, 2.22, 2.87, 2.65], "is_the_highest": true}], "a_sequence_of_hops_that_repeats": [1, 1], "at_the_highest_saddle": "Nearest to the guest are 1 Si at 1.62 Å, 1 C at 1.82 Å and 1 Si at 2.10 Å."}, "other_spins_with_energies_over_this_lowest_form": [{"unpaired_electrons": 2, "lowest_form_eV": {"r2SCAN_in_the_smaller_cell": 2.34}, "top_of_its_path_eV": {"r2SCAN_in_the_smaller_cell": 3.04}}], "r2SCAN_as_relaxed_by_sites_in_the_supercell_eV": {"128": 3.11, "250": 2.87, "128, for the larger cell's form and saddle": 3.11}, "structures": {"about": "The cells are the host's r²SCAN ones. The atoms are those within 4.5 Å of the guest, in Å from it, as r²SCAN relaxed them. The saddle needn't lie beside the lowest form.", "space_group": "F-43m (216)", "conventional_cell_ang": [[4.356, 0.0, 0.0], [0.0, 4.356, 0.0], [0.0, 0.0, 4.356]], "supercell_ang": [[0.0, 10.891, 10.891], [10.891, 0.0, 10.891], [10.891, 10.891, 0.0]], "lowest_form": ["F 0.00 0.00 0.00", "Si -1.09 -1.09 1.09", "Si -1.09 1.09 -1.09", "Si 1.09 -1.09 -1.09", "Si 1.09 1.09 1.09", "C 2.28 0.00 0.00", "C 0.00 -2.28 0.00", "C 0.00 2.28 0.00", "C 0.00 0.00 -2.28", "C 0.00 0.00 2.28", "C -2.28 0.00 0.00", "Si 1.09 3.29 -1.09", "Si 1.09 1.09 -3.29", "Si 3.29 1.09 -1.09", "Si 1.09 -3.29 1.09", "Si 3.29 -1.09 1.09", "Si -1.09 3.29 1.09", "Si -3.29 -1.09 -1.09", "Si 1.09 -1.09 3.29", "Si -1.09 -3.29 -1.09", "Si -1.09 -1.09 -3.29", "Si -3.29 1.09 1.09", "Si -1.09 1.09 3.29", "C 2.18 2.18 -2.18", "C 2.18 -2.18 2.18", "C -2.18 -2.18 -2.18", "C -2.18 2.18 2.18", "C -2.19 -2.19 2.19", "C -2.19 2.19 -2.19", "C 2.19 -2.19 -2.19", "C 2.19 2.19 2.19"], "highest_saddle": ["F 0.00 0.00 0.00", "Si 1.11 -0.33 1.14", "C -0.66 1.57 -0.62", "Si -1.50 0.10 -1.46", "C 2.03 -1.18 -0.24", "C -0.27 -1.17 2.06", "Si 0.82 -2.14 -1.34", "C -0.31 -1.03 -2.43", "Si -1.37 -2.14 0.85", "C -2.46 -1.03 -0.27", "Si 0.80 2.30 -1.43", "Si -1.46 2.30 0.83", "C 1.91 1.11 1.94", "C -0.28 -3.23 -0.25", "C 1.88 1.12 -2.42", "Si 2.99 0.01 -1.33", "C -2.45 1.12 1.91", "Si -1.36 0.01 3.02", "Si 0.79 0.04 -3.52", "Si -3.55 0.04 0.82", "Si 2.97 2.20 0.82", "C -2.57 1.15 -2.54", "Si 0.79 2.20 3.00", "C 1.88 3.30 -0.27", "C -0.30 3.30 1.91", "Si 3.06 -2.23 0.86", "Si 0.83 -2.22 3.09", "C -0.31 3.36 -2.51", "C -2.54 3.35 -0.28", "C 4.07 1.11 -0.25", "C -0.28 1.11 4.10", "C 1.91 -3.27 1.94", "Si 3.00 0.00 3.04", "Si -1.38 -2.14 -3.52", "Si -3.55 -2.14 -1.35", "Si -1.41 2.23 -3.56", "Si -3.60 2.23 -1.37", "C 1.89 -3.24 -2.44", "Si 0.81 -4.33 0.84", "C -2.47 -3.24 1.92"]}, "notes_on_the_results": {"doubts": ["At the lowest form or the saddle a carrier is only weakly bound, and spreads over much of the supercell.", "At the highest saddle the closed shell isn't the lowest electronic state. With opposite spins free to part, and no net moment, a single point is lower in r²SCAN by 0.14 eV; in HSE06, on r²SCAN's structure in the smaller cell, by 0.33 eV; in HSE06, at its own highest saddle in the smaller cell, by 0.33 eV. In r²SCAN a state with two unpaired electrons is 0.09 eV lower than the closed shell. The barrier as calculated is the closed shell's, and so may be too high."]}, "warnings_in_any_run_including_those_set_aside": {"cutoff_below_recommended": "The cutoff of 420 eV is below the recommended 500 eV.", "neb_end_point": "The last end point has a residual force of 0.0902 eV/Å, so the barrier from this end point is underestimated.", "barrier_in_doubt": "Irregular forces or failed SCFs left it unclear whether the highest-energy image is a first-order saddle point.", "lost_moment": "An atom or the cell lost its initial magnetic moment.", "changed_spin": "The magnetic moment of an atom or the cell changed by 0.1 Bohr magnetons between two SCF runs.", "neb_electronic_states": "The barrier may be based on energies from two different electronic states.", "gap_may_close": "The band gap may be spurious or overestimated because this calculation uses exact exchange with too few k-points."}, "run_times": ["a first look at one charge, with several r²SCAN relaxations side by side, in our DFT code (129 atoms): 102 s on 16 vCPUs (AMD EPYC).", "a stretch of the search, which is many r²SCAN relaxations and elastic bands, in our DFT code, 6 runs (129 to 251 atoms): 790 to 6,621 s each on 16 vCPUs (AMD EPYC).", "r²SCAN single point, in our DFT code, 6 runs (129 atoms): 11 to 21 s each on 16 vCPUs (AMD EPYC).", "r²SCAN single point, at the higher cutoff and on the finer mesh, in our DFT code, 5 runs (251 atoms): 112 to 230 s each on 16 vCPUs (AMD EPYC).", "relaxations in r²SCAN and then in HSE06, in our DFT code, 2 runs (129 atoms): 79 to 169 s each on 16 vCPUs (AMD EPYC).", "elastic bands in r²SCAN and then in HSE06, with their ends' relaxations, in our DFT code, 3 runs (129 atoms): 479 to 2,021 s each on 16 vCPUs (AMD EPYC).", "HSE06 single point, in our DFT code, 2 runs (129 atoms): 60 to 138 s each on 16 vCPUs (AMD EPYC).", "r²SCAN single points that test a closed shell against spin-polarised states, in our DFT code (251 atoms): 202 s on 16 vCPUs (AMD EPYC).", "r²SCAN and HSE06 single points that test a closed shell against spin-polarised states, in our DFT code, 2 runs (129 atoms): 322 to 360 s each on 16 vCPUs (AMD EPYC)."]}